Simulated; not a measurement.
{"formula": "C7H3F3O2", "space_group": "P2_1/c", "property": "relaxed structure and formation energy", "method": {"name": "r²SCAN+rVV10", "program": "dft", "known_error": "On molecular and organic crystals with hydrogen in our tests, none with a Hubbard U, it put 14 formation energies 0.1 eV per atom below their measured enthalpies, and made volumes 5% too small, on average. Its competing phases and elements may have used any of our builds. Put on one zero, their energies agreed within 0.13 meV per atom in nine of ten, but about one magnetic run in fifty ended in another state."}, "notes": ["The hull is built from a list of measured and predicted phases of these elements, in the same method. Most of those were relaxed by a learned potential and then loosely by DFT, which in a few left the potential's cell as it was.", "The formation energy leaves out zero-point energy, which matters with so much hydrogen.", "The cohesive energy is relative to free atoms, and not to free molecules.", "An organic compound can lie far above the hull and still keep, since its bonds change only over high barriers.", "The groups are judged by their atoms' distances, and leave out bonds to metals.", "A label such as C1 counts that element's sites, in the structure's order.", "The formation energy is relative to graphite, H₂ molecules, O₂ molecules and F₂ molecules.", "Our list of phases has no other structure of this formula, so none was compared.", "In a crystal of molecules, the gap in r²SCAN+rVV10 was typically 35 to 45% narrower than by G₀W₀ in our tests."], "values": {"formation_energy_eV_per_atom": -0.682, "energy_above_hull_meV_per_atom": 266, "cohesive_energy_eV_per_atom": 5.3, "band_gap_eV": 3.64, "gap_is_direct": false, "least_direct_gap_eV": 3.69, "density_g_per_cm3": 1.94, "volume_Å3_per_atom": 10.03, "magnetic_order": "none", "covalent_groups_of_non_metals_per_formula_unit": {"C7H3F3O2": 1}, "dimensions_of_bonding": 0, "is_polar": false, "nearest_neighbours_Å": {"H–O": 1.02, "C–H": 1.08, "C–O": 1.24, "C–F": 1.33, "C–C": 1.38}, "neighbours": {"C1, C4 and C7": "1 F at 1.33 Å and 2 C at 1.38 to 1.40 Å", "C2": "3 C (2 at 1.40 and 1 at 1.47 Å)", "C3 and C6": "1 H at 1.08 Å and 2 C at 1.38 to 1.40 Å (C–C–C 119 to 122°)", "C5": "2 O at 1.24 and 1.31 Å (123° apart) and 1 C at 1.47 Å", "H1 and H2": "1 C at 1.08 Å", "H3": "1 O at 1.02 Å, facing 1 O at 1.56 Å (O–H···O 174°)", "O1": "1 C at 1.24 Å", "O2": "1 H at 1.02 Å and 1 C at 1.31 Å", "F1, F2 and F3": "1 C at 1.33 Å"}, "lowest_mixture_of_other_formulas": [{"formula": "HF", "space_group": "Cmc2_1", "share_of_atoms": 0.4, "formation_energy_eV_per_atom": -1.678, "structure_is_from": "our own calculations"}, {"formula": "C", "share_of_atoms": 0.4}, {"formula": "CO2", "space_group": "Pa-3", "share_of_atoms": 0.2, "formation_energy_eV_per_atom": -1.384, "structure_is_from": "the Materials Project"}], "energy_above_that_mixture_meV_per_atom": 266}, "structure": {"cell": {"a": 5.024, "b": 5.061, "c": 23.856, "beta": 97.28}, "sites": [["C", "4e", 0.0702, 0.063, 0.1442], ["C", "4e", 0.0727, 0.593, 0.5958], ["C", "4e", 0.1081, 0.1956, 0.412], ["C", "4e", 0.1108, -0.0137, 0.8179], ["C", "4e", 0.2532, 0.548, 0.5527], ["C", "4e", 0.2862, 0.1412, 0.3738], ["C", "4e", 0.2861, 0.198, 0.8269], ["H", "4e", 0.1051, 0.0737, 0.4493], ["H", "4e", 0.4264, 0.5212, 0.8801], ["H", "4e", 0.5278, 0.174, 0.0291], ["O", "4e", 0.2596, 0.7034, 0.5129], ["O", "4e", 0.4018, 0.1652, 0.0592], ["F", "4e", 0.1125, 0.6664, 0.2726], ["F", "4e", 0.2415, 0.261, 0.1572], ["F", "4e", 0.4543, 0.2574, 0.2892]], "relaxed_in": "r²SCAN+rVV10", "before_relaxation": {"source": "a measured one from the Crystallography Open Database", "space_group": "P2_1/c", "cell": {"a": 5.112, "b": 5.193, "c": 24.39, "beta": 95.48}, "sites": [["C", "4e", 0.0678, 0.0339, 0.1437], ["C", "4e", 0.0727, 0.6115, 0.5958], ["C", "4e", 0.1039, 0.1826, 0.4123], ["C", "4e", 0.11, 0.0209, 0.8183], ["C", "4e", 0.2556, 0.5574, 0.5533], ["C", "4e", 0.28, 0.1235, 0.3745], ["C", "4e", 0.2812, 0.2254, 0.8277], ["H", "4e", 0.102, 0.088, 0.4446], ["H", "4e", 0.399, 0.519, 0.8822], ["H", "4e", 0.493, 0.1541, 0.0325], ["O", "4e", 0.2577, 0.711, 0.5132], ["O", "4e", 0.4002, 0.1431, 0.0591], ["F", "4e", 0.1129, 0.6221, 0.2729], ["F", "4e", 0.2341, 0.2291, 0.1562], ["F", "4e", 0.4496, 0.2251, 0.2902]]}}, "measured": ["Measured at 150 K: a = 5.112 Å, b = 5.193 Å, c = 24.390 Å and β = 95.48° (Chem.Commun., 2012; COD 7108257). The relaxed volume is 6.7% smaller. In the measured cell, the relaxed fractional coordinates put every atom within 0.23 Å of its measured place."], "notes_on_the_results": {"notes": ["DFT reaches this structure both by itself and after a learned potential has taken the relaxation's first steps. No distortion of lower symmetry was looked for, except any that an order of spins or orbitals brings, so the crystal may be unstable against one.", "Its volume ends 7% smaller than in the measured structure from which it began. The calculation leaves out thermal and zero-point expansion.", "The strongest bonds, judged by their lengths, form separate C₇H₃O₂F₃ groups, and the shortest contact between those is H–O at 1.56 Å. Between atoms other than H it is O–O at 2.58 Å.", "No moments survive from a start with parallel spins.", "The band gap is indirect, from the zone-boundary point k = (0.5, 0, 0) to the zone-boundary point k = (0.5, 0.5, 0). The least direct gap lies at a point near k = (0.5, 0.4, 0). Here k is in the reciprocal axes of the conventional cell."]}, "run_times": {"relaxation_and_ground_state": ["The learned potential PET-MAD, first guess at the structure, which DFT may not use (60 atoms): 16 s on 4 vCPUs (Intel Xeon).", "r²SCAN+rVV10 single point, 2 runs (60 atoms, spin-polarised): 25 s (18 k-points) and 33 s (25 k-points) on 16 vCPUs (Intel Xeon).", "r²SCAN+rVV10 relaxation, 3 runs (60 atoms): from 21 s (18 k-points, 12 steps) to 45 s (18 k-points, 11 steps) on 16 vCPUs, summing to 88 s.", "r²SCAN+rVV10 single point with band energies, 3 runs (60 atoms, 25 k-points): from 14 s (bands at 37 k-points) to 39 s (bands at 63 k-points) on 16 vCPUs, summing to 74 s.", "Together these used 60 vCPU-minutes."]}}